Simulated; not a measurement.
{"series": "Ti in place of Al at the dislocations of AlN", "what_changes": "the dislocation", "about": "These values are gathered from the members' own records, and the series may have further members that aren't given here. A pair of members is compared in the methods that have both. The methods disagree on it if two put it in opposite orders, each by more than any stated margin, and it's otherwise too close to tell if one is within that margin. Signs are counted likewise. A percentage is null where the mean size is within the margin. Agreement between methods doesn't show that they're right.", "quantities": [{"quantity": "the binding energy at the best place found, with the Fermi level at mid-gap unless a note says otherwise, in eV (positive for attraction)", "methods_and_checks": ["Plane-wave PAW DFT, on periodic arrays of dislocations 1 to 4 nm apart. r²SCAN relaxed the structures, and the other methods are single points. This kind of calculation missed its small check against measurements. In Si, r²SCAN binds neutral O 44% and neutral B 90% more strongly than measured, and neutral Au 53% more weakly, though measurements average over sites. A weaker check of sites, mostly against images of nitride alloys, passed with 9 of 10: in eight cases in GaN, AlN and diamond (four from one experiment) r²SCAN puts the solute on the observed side of the core, as its size alone would, and in GaN it picks the dislocation that gathers more Al, but not the one that gathers more Mg. Binding energies in other hosts, and the charge levels, are unchecked."], "members": [{"member": "perfect basal screw dislocation (shuffle set)", "note": "Its charge is +1 at the core and +1 in the perfect crystal.", "r²SCAN": 0.7, "HSE06": 0.65, "dielectric-dependent r²SCAN hybrid": 0.68}, {"member": "threading edge (a-type) dislocation (4 ring)", "note": "Its charge is 0 at the core and +1 in the perfect crystal. Its record lists doubts.", "r²SCAN": 1.24, "HSE06": 1.26, "dielectric-dependent r²SCAN hybrid": 1.56}, {"member": "threading screw (c-type) dislocation", "note": "Its charge is 0 at the core and +1 in the perfect crystal.", "r²SCAN": 1.28, "HSE06": 1.28, "dielectric-dependent r²SCAN hybrid": 1.5}, {"member": "threading mixed (a+c) dislocation", "note": "Its charge is +1 at the core and +1 in the perfect crystal. Its record lists doubts.", "r²SCAN": 1.07, "HSE06": 1.0, "dielectric-dependent r²SCAN hybrid": 1.0}], "agreement": {"margin": 0.03, "all methods": {"on_each_member's_sign": {"agree": 4, "disagree": 0}, "on_each_pair's_order": {"agree": 5, "disagree": 1}}, "HSE06 against r²SCAN": {"on_each_member's_sign": {"agree": 4, "disagree": 0}, "on_each_pair's_order": {"agree": 5, "disagree": 0, "too_close_to_tell": 1}, "mean_difference": -0.025, "mean_absolute_difference_as_percent_of_the_mean_size": 3.3, "mean_absolute_difference_in_changes_between_members_as_percent_of_their_mean_size": 16.8}, "dielectric-dependent r²SCAN hybrid against r²SCAN": {"on_each_member's_sign": {"agree": 4, "disagree": 0}, "on_each_pair's_order": {"agree": 5, "disagree": 1}, "mean_difference": 0.113, "mean_absolute_difference_as_percent_of_the_mean_size": 14.7, "mean_absolute_difference_in_changes_between_members_as_percent_of_their_mean_size": 73.8}}}]}